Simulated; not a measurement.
{"formula": "Hf2VFe3", "space_group": "R-3m", "property": "Bader charges", "method": {"name": "r²SCAN, with Bader's analysis of the density", "program": "our DFT code", "known_error": "In our tests on over 100 crystals, our DFT code's and VASP's mean charges of an element differed by 0.01 e in the median, and by about 0.3 e at most, in perchlorates, where our DFT code's match a calculation with all the electrons."}, "notes": ["A Bader charge is not an oxidation state: in a salt it's usually smaller, and in an alloy it also counts how the atoms share the space.", "Our own script averages the atoms' charges, and gives any maximum of the density on a bond between two like atoms of a non-metal or metalloid to those atoms.", "Electrons between the atoms, as in an electride, count as an atom's unless the density has a maximum there.", "The values leave out spin–orbit coupling.", "The remaining notes are on the crystal's structure and ground state.", "r²SCAN puts the magnetic metals Cr, Fe and Co too low in energy beside many of their compounds, so one that has been made can seem unstable, most of all where that element is among its competing phases.", "r²SCAN can give a metal moments that are too large, or that the real one lacks, and can choose the wrong order."], "structure": {"cell": {"a": 5.034, "c": 12.189}, "sites": [["Hf", "6c", 0, 0, 0.375], ["V", "3a", 0, 0, 0], ["Fe", "9d", 0.5, 0, 0.5]], "relaxed_in": "r²SCAN", "starting_structure": "a calculated one from the Alexandria database"}, "values": {"mean_charges_e": {"Hf": 1.24, "V": 0.29, "Fe": -0.92}, "mean_basin_volumes_Å3": {"Hf": 14.8, "V": 12.7, "Fe": 15.7}}, "ground_state": {"method": "r²SCAN", "program": "our DFT code", "energy_above_hull_meV_per_atom": 10, "magnetic_order": "ferrimagnetic"}, "run_times": {"this_property": ["Our DFT code, r²SCAN single point with Bader charges (6 atoms, 1,024 k-points, spin-polarised): 71 s on 4 vCPUs (AMD EPYC)."]}}